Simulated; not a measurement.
{"title": "A matched pair for the selective deposition of Y₂O₃: Y(MeCp)₃, with aniline as the inhibitor, on W(110) and on HfO₂", "precursor": "Y(MeCp)₃ [tris(methylcyclopentadienyl)yttrium]", "inhibitor": "aniline", "co-reactant": "H₂O [water]", "series": ["Selective deposition: each precursor, after aniline, on two surfaces. The first is bare W(110), and the second is amorphous HfO₂ with 6.7 OH per nm²"], "method": "Plane-wave PAW DFT, on periodic slabs. Learned potentials quenched any glass and proposed the poses and paths, and r²SCAN+rVV10 refined the lowest, so it gives the structures, bond lengths and charges. The other functionals' energies are single points on those structures, with hybrids only where the slab has a gap. A lower pose or path may exist, and only a few sorts of first reaction were searched. On a layer those were up to three sorts at what is left of the surface, and one attack on the inhibitor.", "known_errors": "Such calculations failed our test of whether they predict a measured selectivity. A kinetic rule, which we fixed beforehand, turned their energies into a call of growth on one surface, on the other, or with no selectivity. It was right for 22 of 50 published cases (44%), where always saying “no selectivity” is right for 25. Of the 25 selective cases it got 6 and had 3 backwards, and it called 9 of the other 25 selective. Where all the functionals agreed it was right for 19 of 38. On 24 further cases it got 11, as does that same guess. This tests the slabs, the energies and that rule together, and says nothing of any one energy's accuracy. The simpler comparisons of rates that are given here weren't tested themselves, and neither they nor the methods' agreement should be read as a forecast of whether or where a film grows. Each surface is one small, ideal patch, which is taken to stay as it is. A rate is that of the most reactive site that was found, however scarce, so a face with few such sites can seem as reactive as one with many. Steps, grain boundaries, dirt, later reactions, the precursor's decomposition in the gas and the growth of nuclei are left out, so a ratio of first steps' rates isn't a film's selectivity. This method's transition states missed our check against measurements: r²SCAN+rVV10 put 18 of 19, mostly of small molecules on silicon and metals, lower against the gas than experiments do, and was off by 0.38 eV on average (76% of their mean size, or 3.7 decades in a rate at 250 °C), and rev-vdW-DF2 by 0.30 eV (59%). A second check judged r²SCAN+rVV10's mean errors by pass marks that we fixed beforehand. Its measurements are mostly of small molecules, and its desorptions mostly of weakly bound ones, near 200 K. The 55 free-energy barriers to desorption from metals were 22% off, mostly too high, which passes, but is no better than guessing one value for all (rev-vdW-DF2 was 30% off, mostly too low, and misses). Without Au and Ag r²SCAN+rVV10's error is 32%, which would miss. The 31 on bare oxides and graphite were 18% off, which passes (rev-vdW-DF2 was 29% off, and misses). The 20 prefactors of desorption were 1.5 decades off, mostly too high, which only just passes, but is no better than guessing one value for all. The 16 free-energy barriers to a first reaction on metals were 26% off, mostly too low, which misses (rev-vdW-DF2 was 26% off, mostly too low, and misses). The 14 free-energy barriers to a layer's decomposition on metals were 51% off, mostly too high, which misses, and is no better than guessing one value for all (rev-vdW-DF2 was 50% off, and misses). The worst was four times too high, in a perfect layer that left its fragments no free site, and 3 more layers gave no value. The 10 chances that a precursor reacts at a collision were 4.2 decades off, too high in 8, which misses, and is no better than guessing one value for all (rev-vdW-DF2 was 4.0 decades off, too high in 8, and misses). About half of those references are our estimates from the dose that saturates a face, whereas the calculation is for its best site. The 12 chances that H₂ or CH₄ reacts at a collision with a metal were 1.6 decades off, too high in 12, which passes (rev-vdW-DF2 was 1.0 decades off, too high in 10, and passes). The 43 full layers' densities were 27% off, which misses. On metals the outcome was right for 42 of 43 molecules that react on heating, and 18 of 27 that leave whole, which misses. Another 5 of its slowest cases hadn't ended. No rate was checked for a precursor of Mo, Ru or Hf, on a native oxide, or for any precursor on a layer.", "definitions": "Energies are electronic ones, in eV, with no zero-point term. A binding energy, a top and a reaction energy count from the surface and the molecule apart, and are negative where they lie lower. A reaction's top is its highest saddle, or what stands in for one, and its products may lie higher still. Its barrier is that top above the whole molecule's bound state, as it's given. No barrier was searched between that state and the gas or a path's start, so the desorption barrier is taken as the binding's size. A reaction's values are those of the site where its path was followed, and its product may lie lower at another. A table of the fastest reaction's rates takes each method's own fastest at each temperature. But on a layer each reaction's way in from the gas was followed too, and gives the top where it's the harder step. A layer's loss counts from the intact layer, with any co-reactant apart. It's that of one of the better-held molecules, so a weaker one may go sooner, and the last ones later. A method that has no value for it is given r²SCAN+rVV10's in the fates. Those and the uptakes are a freshly dosed layer's, before any co-reactant. A star marks what is bound to the surface, and ·H a molecule or ligand that has taken up a hydrogen.", "rates": {"about": "Rates are by transition-state theory, from each named method's energies on r²SCAN+rVV10's structures, with a value for each temperature. The spread is the range of the methods' logarithms. rev-vdW-DF2 and optB88-vdW are close kin, so their agreement shows little. Gases are ideal, with their translation, rigid rotation, symmetry number and spin. Calculated vibrations are r²SCAN+rVV10's harmonic ones, of the whole molecule and of the surface's light atoms that it engages. A small imaginary one counts as real, and any under 50 cm⁻¹ is raised to that. Estimated vibrations come from a rule of ours, which turns a gas's rigid motions into soft vibrations and is fitted to calculated ones, so their prefactors are only typical ones. On 919 calculated states, most of them outside that fit, it misses the free energy's thermal part by 12% on average (about 13-fold in a rate at 280 °C), and by far more with bulky ligands, so it's shifted to match a like calculated state where there is one. For a bulky precursor that is bonded or reacting on an insulator's layer, that shift instead comes from fits of ours to how tightly its structure is held, made on about 4,000 calculated states. With each face left out in turn, they miss those states' thermal part by 5% on average (about threefold in a rate at 250 °C). They're less sure in the most crowded states, and at a top that is no saddle. On a conductor's layer the same fits are used, and are less sure, since they were made on insulators. They're corrected there by half of their mean miss on the clean face, for that precursor or else for others. Every site is taken to cover 0.2 nm², to match the calculated one, to ignore its neighbours and to trap each molecule that strikes it while it's empty. Desorption follows from that by detailed balance. “At once” marks a constant over kT/h, about 10¹³ s⁻¹, where this theory fails and no spread is given. A reaction's rate is how fast an unreacted site is converted for good, if that were its only reaction. A product can fall back until its by-product leaves, or until a further step uses it up, which is assumed to take a second. Only the time that a site spends unreacted is counted, so a rate can exceed that step's. A layer's group that leaves as a molecule counts as lost only once it's in the gas. An H atom that splits off an arriving molecule on a metal is assumed not to return. The rate includes the wait for a molecule, so it can't exceed the collisions, and methods that all reach that limit may still differ on the barrier. Tunnelling, other conformers and a weakly bound molecule's free gliding are left out, so the spread isn't the whole error. These are single steps on an ideal face, and not rates of growth.", "celsius": [150, 250, 350], "pressures_Pa": {"precursor": 10, "inhibitor": 100, "co-reactant": 100}}, "surfaces": {"W(110)": {"is": "bare W(110)", "work_function_eV": {"r²SCAN+rVV10": 4.99}}, "HfO₂": {"is": "amorphous HfO₂ with 6.7 OH per nm²", "note": "This is one patch of 1.2 nm² of one glass, whose sites differ from each other and from other patches'.", "slab's_band_edges_from_the_vacuum_eV": {"r²SCAN+rVV10": {"highest_filled": -5.69, "lowest_empty": -1.4}, "HSE06-D3(BJ)": {"highest_filled": -6.39, "lowest_empty": -1.07}}}}, "precursor_on_the_clean_surfaces": {"W(110)": {"cell": "1.13 nm², 64 atoms before the gas, 3×3 k-points and 510 eV", "doubts": ["Some of these results are doubtful; see the notes after them."], "whole_molecule": {"held_by": "9 bonds between its C and the face's W and 3 bonds between its Y and the face's W", "shortest_distances_Å": {"its C to the face's W": 2.15, "its Y to the face's W": 3.15}, "its_most_stretched_bond": "Y–C, by 86%", "bader_charge_of_the_bound_molecule_e": -0.96, "binding_energy_eV": {"r²SCAN+rVV10": -3.92, "rev-vdW-DF2": -3.36, "optB88-vdW": -3.17, "spread": "0.75 eV (19%)"}, "vibrations": "calculated", "desorption": {"log10_prefactor_per_second_at_250_C": 20.1, "log10_rate_constant_per_second": {"r²SCAN+rVV10": [-27.7, -18.5, -12.3], "rev-vdW-DF2": [-21.0, -13.1, -7.8], "optB88-vdW": [-18.7, -11.2, -6.2], "spread": [9.0, 7.3, 6.1]}}}, "fastest_reaction_by_r²SCAN+rVV10_at_250_C": {"equation": "Y(MeCp)₃ → C₁₈H₂₀Y* + H*, by C–H scission", "doubts": ["Some of these results are doubtful; see the notes after them."], "sort": "scission of one of its C–H bonds", "lengths_at_its_top_Å": {"C–H, parting": 1.45}, "bader_charge_of_the_gas's_atoms_at_its_end_e": -1.94, "reaction_energy_eV": {"r²SCAN+rVV10": -5.24, "rev-vdW-DF2": -4.56, "optB88-vdW": -4.31, "spread": "0.93 eV (18%)"}, "vibrations": "calculated", "log10_prefactor_per_second_at_250_C": 13.4, "notes_on_the_results": {"doubts": ["On its path the molecule comes near its periodic image, so the values include that contact.", "Its reaction energy is that of a lower form of the product, to which no way was calculated."]}}, "notes_on_the_results": {"doubts": ["The bound molecule comes within 2.9 Å of its periodic image, so its energy includes that contact.", "The bound molecule has a bond far longer than in the gas (Y–C, by 86%), so it's only loosely called whole. Its binding, and the barriers that count from it, are those of a molecule that has already opened or partly come apart."]}}, "HfO₂": {"cell": "1.19 nm², 105 atoms before the gas, 1×1 k-points and 540 eV", "doubts": ["Some of these results are doubtful; see the notes after them."], "whole_molecule": {"held_by": "1 bond between its Y and the face's O", "shortest_distances_Å": {"its Y to the face's O": 2.32}, "its_most_stretched_bond": "Y–C, by 6%", "bader_charge_of_the_bound_molecule_e": -0.01, "binding_energy_eV": {"r²SCAN+rVV10": -1.64, "rev-vdW-DF2": -1.33, "optB88-vdW": -1.64, "HSE06-D3(BJ)": -1.71, "ωB97M-V": -1.69, "spread": "0.38 eV (23%)"}, "vibrations": "calculated", "desorption": {"log10_prefactor_per_second_at_250_C": 19.7, "log10_rate_constant_per_second": {"r²SCAN+rVV10": [1.4, 5.0, 7.3], "rev-vdW-DF2": [5.2, 8.0, 9.9], "optB88-vdW": [5.0, 7.3], "HSE06-D3(BJ)": [0.6, 4.3, 6.7], "ωB97M-V": [0.9, 4.5, 6.9]}}}, "fastest_reaction_by_r²SCAN+rVV10_at_250_C": {"equation": "O–H* + Y(MeCp)₃ → O–Y(MeCp)₂* + MeCpH", "sort": "exchange of its MeCp with the face's O–H", "lengths_at_its_top_Å": {"O–H, parting": 1.29, "H–C, forming": 1.35, "Y–O, forming": 2.2}, "reaction_energy_with_the_by_product_in_the_gas_eV": {"r²SCAN+rVV10": -1.79, "rev-vdW-DF2": -1.62, "optB88-vdW": -1.89, "HSE06-D3(BJ)": -1.97, "ωB97M-V": -1.86, "spread": "0.35 eV (20%)"}, "desorption_barrier_of_the_by_product_eV": "The products lie under 0.1 eV higher apart than where the path ended, which may be a strained state.", "vibrations": "calculated", "log10_prefactor_per_second_at_250_C": 12.6, "notes_on_the_results": {"doubts": ["A path with a saddle 0.26 eV lower was passed over, for its poorer product or its other stages."]}}, "notes_on_the_results": {"doubts": ["The bound molecule comes within 2.8 Å of its periodic image, so its energy includes that contact."]}}}, "inhibitor_on_the_clean_surfaces": {"W(110)": {"cell": "1.13 nm², 64 atoms before the gas, 3×3 k-points and 510 eV", "whole_molecule": {"held_by": "10 bonds between its C and the face's W and 1 bond between its N and the face's W", "shortest_distances_Å": {"its C to the face's W": 2.19, "its N to the face's W": 2.28}, "its_most_stretched_bond": "C–C, by 6%", "bader_charge_of_the_bound_molecule_e": -1.12, "binding_energy_eV": {"r²SCAN+rVV10": -3.68, "rev-vdW-DF2": -3.2, "optB88-vdW": -2.91, "spread": "0.77 eV (21%)"}, "vibrations": "calculated", "desorption": {"log10_prefactor_per_second_at_250_C": 19.5, "log10_rate_constant_per_second": {"r²SCAN+rVV10": [-24.6, -16.1, -10.4], "rev-vdW-DF2": [-18.8, -11.5, -6.5], "optB88-vdW": [-15.3, -8.7, -4.2], "spread": [9.3, 7.4, 6.2]}}}, "fastest_reaction_by_r²SCAN+rVV10_at_250_C": {"equation": "aniline → NHPh* + H*, by N–H scission", "doubts": ["Some of these results are doubtful; see the notes after them."], "sort": "scission of its N–H bond", "lengths_at_its_top_Å": {"N–H, parting": 1.38}, "bader_charge_of_the_gas's_atoms_at_its_end_e": -1.82, "reaction_energy_eV": {"r²SCAN+rVV10": -3.94, "rev-vdW-DF2": -3.4, "optB88-vdW": -3.14, "spread": "0.80 eV (20%)"}, "vibrations": "calculated", "log10_prefactor_per_second_at_250_C": 13.5, "notes_on_the_results": {"doubts": ["By r²SCAN+rVV10 at 250 °C its H could return within a second, so its rate holds only if that H is carried off.", "Its reaction energy is that of a lower form of the product, to which no way was calculated."]}}, "other_reactions": [{"equation": "aniline → C₆H₆N* + H*, by C–H scission", "r²SCAN+rVV10": {"reaction_energy_eV": -3.82}}]}, "HfO₂": {"cell": "1.19 nm², 105 atoms before the gas, 1×1 k-points and 540 eV", "whole_molecule": {"held_by": "1 bond between its N and the face's Hf and 1 hydrogen bond between its H and the face's O", "shortest_distances_Å": {"its N to the face's Hf": 2.45, "its H to the face's O": 1.93}, "bader_charge_of_the_bound_molecule_e": 0.05, "binding_energy_eV": {"r²SCAN+rVV10": -1.4, "rev-vdW-DF2": -1.18, "optB88-vdW": -1.42, "HSE06-D3(BJ)": -1.54}, "vibrations": "calculated", "desorption": {"log10_prefactor_per_second_at_250_C": 18.3, "log10_rate_constant_per_second": {"r²SCAN+rVV10": [3.1, 6.0, 8.0], "rev-vdW-DF2": [5.7, 8.1, 9.7], "optB88-vdW": [2.8, 5.8, 7.8], "HSE06-D3(BJ)": [1.4, 4.7, 6.9], "ωB97M-V": [1.9, 5.1, 7.2], "spread": [4.3, 3.4, 2.8]}}}, "fastest_reaction_by_r²SCAN+rVV10_at_250_C": {"equation": "OH* + aniline → NHPh* + H₂O", "sort": "condensation of its N–H with the face's O–H group", "lengths_at_its_top_Å": {"N–H, parting": 1.44, "H–O, forming": 1.11, "Hf–N, forming": 2.28}, "reaction_energy_with_the_by_product_in_the_gas_eV": {"r²SCAN+rVV10": 0.28, "rev-vdW-DF2": 0.39, "optB88-vdW": 0.29, "HSE06-D3(BJ)": 0.1, "ωB97M-V": 0.25, "spread": "0.29 eV (104%)"}, "desorption_barrier_of_the_by_product_eV": {"r²SCAN+rVV10": 0.63, "rev-vdW-DF2": 0.58, "optB88-vdW": 0.65, "HSE06-D3(BJ)": 0.58, "ωB97M-V": 0.6, "spread": "0.07 eV (11%)"}, "vibrations": "calculated", "log10_prefactor_per_second_at_250_C": 13.2}, "other_reactions": [{"equation": "aniline → aniline*, which only swaps a proton with the face", "doubts": ["Some of these results are doubtful; see the notes after them."], "r²SCAN+rVV10": {"reaction_energy_eV": -1.37}, "notes_on_the_results": {"doubts": ["At 250 °C its product mostly falls back.", "Its saddle is very loose, or another motion's.", "Bonds other than its own changed too, and the energies include that.", "Its product is the whole molecule again, so its energy is no scission's, and its rate is only that of the swap."]}}]}}, "inhibitor_layers": {"W(110)": {"form": "a layer of C₆H₆N from aniline, held by N–W and C–W bonds (aniline → C₆H₆N* + ½ H₂)", "molecules_in_the_cell": 4, "molecules_per_nm2": 2.7, "height_Å": 3.5, "bonds_to_the_face": {"N–W": {"for_each_molecule": 2.0, "mean_Å": 2.21}, "C–W": {"for_each_molecule": 6.0, "mean_Å": 2.4}}, "share_of_the_face_hidden_from_above": 0.9, "widest_opening_from_above_Å": 1.9, "widest_opening_with_one_missing_Å": 4.2, "energy_of_adding_the_first_eV": {"r²SCAN+rVV10": -3.16, "rev-vdW-DF2": -2.84, "optB88-vdW": -2.62, "spread": "0.54 eV (17%)"}, "loss_by_H₂O": {"equation": "C₆H₆N* + H₂O → aniline + OH*", "doubts": ["Some of these results are doubtful; see the notes after them."], "note": "In r²SCAN+rVV10 its top is crossed far faster than this, and the rate is set by the escape of what leaves.", "vibrations": "calculated", "notes_on_the_results": {"doubts": ["The layer is crowded, in that its weakest molecule gains 1.6 eV less than a lone one in r²SCAN+rVV10. Any one molecule's loss can relieve that, so a fast loss may only thin the layer."]}}}, "HfO₂": {"form": "a layer of C₆H₆N from aniline, held by N–Hf bonds, in place of some of the face's OH (aniline + OH* → C₆H₆N* + H₂O)", "molecules_in_the_cell": 5, "molecules_per_nm2": 4.2, "height_Å": 4.2, "bonds_to_the_face": {"N–Hf": {"for_each_molecule": 1.6, "mean_Å": 2.26}}, "share_of_the_face_hidden_from_above": 0.95, "widest_opening_from_above_Å": 1.2, "widest_opening_with_one_missing_Å": 2.3, "face's_protons_left_in_the_cell": {"O–H": 3}, "energy_of_adding_the_first_eV": {"r²SCAN+rVV10": 0.23, "rev-vdW-DF2": 0.34, "optB88-vdW": 0.24, "HSE06-D3(BJ)": 0.04, "ωB97M-V": 0.19, "spread": "0.30 eV (130%)"}, "loss_by_heat": {"equation": "C₆H₆N* + H* → aniline", "doubts": ["Some of these results are doubtful; see the notes after them."], "reaction_energy_with_the_by_product_in_the_gas_eV": {"r²SCAN+rVV10": 1.11, "rev-vdW-DF2": 0.84, "optB88-vdW": 1.06, "HSE06-D3(BJ)": 1.26, "ωB97M-V": 1.13, "spread": "0.42 eV (38%)"}, "vibrations": "calculated and estimated", "log10_rate_per_molecule_per_second": {"r²SCAN+rVV10": [4.8, 6.9], "rev-vdW-DF2": [4.3, 6.7, 8.0], "optB88-vdW": [0.9, 4.2, 6.4], "HSE06-D3(BJ)": [0.2, 3.6, 5.9], "ωB97M-V": [0.3, 3.7, 6.0]}, "notes_on_the_results": {"doubts": ["A stretch of its way has no located saddle, and a higher one may lie there.", "Its top has no imaginary vibration among the atoms that were moved, so it's very flat, or needs more of the face to move.", "The layer is crowded, in that its weakest molecule gains 0.5 eV less than a lone one in r²SCAN+rVV10. Any one molecule's loss can relieve that, so a fast loss may only thin the layer."]}}, "loss_by_H₂O": {"equation": "C₆H₆N* + H₂O → aniline + OH*", "doubts": ["Some of these results are doubtful; see the notes after them."], "vibrations": "calculated", "notes_on_the_results": {"doubts": ["A stretch of its way has no located saddle, and a higher one may lie there.", "One of its bonds parts where no saddle was located, so its saddle is that of another stage.", "The layer is crowded, in that its weakest molecule gains 0.5 eV less than a lone one in r²SCAN+rVV10. Any one molecule's loss can relieve that, so a fast loss may only thin the layer."]}}, "notes_on_the_results": {"doubts": ["At 200 °C, with the inhibitor at 100 Pa and what it gives off at 0.1 Pa, this layer's free energy is about 1.2 eV a cell above that of the clean face, by r²SCAN+rVV10 and a lone molecule's thermal terms. So it would fill only with more of the inhibitor, or less of that gas."]}}}, "precursor_on_a_full_layer": {"W(110)": {"whole_molecule": {"held_by": "no bond or hydrogen bond, going by distances", "shortest_distances_Å": {"its H to an inhibitor's H": 2.01}, "bader_charge_of_the_bound_molecule_e": 0.0, "binding_energy_eV": {"r²SCAN+rVV10": -1.09, "rev-vdW-DF2": -0.89, "optB88-vdW": -1.23, "spread": "0.34 eV (31%)"}, "vibrations": "estimated", "desorption": {"log10_prefactor_per_second_at_250_C": 18.2, "log10_rate_constant_per_second": {"r²SCAN+rVV10": [6.5, 8.8, 10.3], "rev-vdW-DF2": [9.0, 10.8, 12.0], "optB88-vdW": [4.9, 7.5, 9.2], "spread": [4.1, 3.3, 2.8]}}}, "fastest_reaction_by_r²SCAN+rVV10_at_250_C": {"equation": "Y(MeCp)₃ → C₁₈H₂₀Y* + H*, by C–H scission", "doubts": ["Some of these results are doubtful; see the notes after them."], "sort": "scission of one of its C–H bonds", "lengths_at_its_top_Å": {"C–H, parting": 1.64}, "reaction_energy_eV": {"r²SCAN+rVV10": -0.63, "rev-vdW-DF2": -0.33, "optB88-vdW": -0.62, "spread": "0.30 eV (48%)"}, "vibrations": "estimated", "log10_prefactor_per_second_at_250_C": 10.9, "notes_on_the_results": {"doubts": ["By r²SCAN+rVV10 at 250 °C its H could return within a second, so its rate holds only if that H is carried off.", "The search moved inhibitors by up to 1.8 Å across the face, and the energies include that. No barrier to those moves was calculated, so the layer may block more than this shows."]}}, "other_reactions": [{"equation": "[C₆H₅N]H* + Y(MeCp)₃ → [C₆H₅N]Y(MeCp)₂* + MeCpH, where the inhibitor's group is in square brackets", "r²SCAN+rVV10": {"reaction_energy_with_the_by_product_in_the_gas_eV": 0.84}}]}, "HfO₂": {"note": "These take the layer as given, though r²SCAN+rVV10 doesn't show it to stay at 150 or 250 or 350 °C.", "cell": "1.19 nm², with 160 atoms in the slab and its layer, 1×1 k-points and a cutoff of 540 eV", "whole_molecule": {"held_by": "no bond or hydrogen bond, going by distances", "shortest_distances_Å": {"its Y to an inhibitor's H": 3.1}, "bader_charge_of_the_bound_molecule_e": 0.0, "binding_energy_eV": {"r²SCAN+rVV10": -0.87, "rev-vdW-DF2": -0.76, "optB88-vdW": -1.11, "HSE06-D3(BJ)": -0.91, "ωB97M-V": -1.02, "spread": "0.35 eV (40%)"}, "vibrations": "estimated", "desorption": {"log10_prefactor_per_second_at_250_C": 18.2, "log10_rate_constant_per_second": {"r²SCAN+rVV10": [9.1, 10.9, 12.0], "rev-vdW-DF2": [10.4, 11.9, 12.9], "optB88-vdW": [6.4, 8.7, 10.2], "HSE06-D3(BJ)": [8.7, 10.5, 11.7], "ωB97M-V": [7.4, 9.5, 10.9], "spread": [4.0, 3.2, 2.7]}}}}}, "precursor_on_a_layer_with_one_molecule_missing": {"W(110)": {"not_searched": ["No further reaction was searched, since in the learned potential the precursor reacts freely with the face itself."], "whole_molecule": {"held_by": "bonding of its C to the face's W and bonding of its H to the face's W", "shortest_distances_Å": {"its C to the face's W": 2.31}, "height_of_its_Y_above_the_undisturbed_layer's_highest_heavy_atom_Å": 2.3, "bader_charge_of_the_bound_molecule_e": -0.65, "binding_energy_eV": {"r²SCAN+rVV10": -1.62, "rev-vdW-DF2": -1.32, "optB88-vdW": -1.4, "spread": "0.30 eV (19%)"}, "vibrations": "estimated", "desorption": {"log10_prefactor_per_second_at_250_C": 20.9, "log10_rate_constant_per_second": {"r²SCAN+rVV10": [5.4, 7.9], "rev-vdW-DF2": [5.3, 8.3, 10.3], "optB88-vdW": [4.3, 7.5, 9.6]}}}, "fastest_reaction_by_r²SCAN+rVV10_at_250_C": {"equation": "Y(MeCp)₃ → C₁₈H₂₀Y* + H*, by C–H scission", "doubts": ["Some of these results are doubtful; see the notes after them."], "sort": "scission of one of its C–H bonds", "lengths_at_its_top_Å": {"C–H, parting": 1.43}, "reaction_energy_eV": {"r²SCAN+rVV10": -1.95, "rev-vdW-DF2": -1.59, "optB88-vdW": -1.76, "spread": "0.36 eV (18%)"}, "vibrations": "estimated", "log10_prefactor_per_second_at_250_C": 13.7, "notes_on_the_results": {"doubts": ["By r²SCAN+rVV10 at 250 °C its H could return within a second, so its rate holds only if that H is carried off.", "Its saddle wasn't followed down to the reactants and the products."]}}}, "HfO₂": {"note": "These take the layer as given, though r²SCAN+rVV10 doesn't show it to stay at 150 or 250 or 350 °C.", "cell": "1.19 nm², with 149 atoms in the slab and its layer, 1×1 k-points and a cutoff of 540 eV", "whole_molecule": {"held_by": "no bond or hydrogen bond, going by distances", "shortest_distances_Å": {"its Y to an inhibitor's C": 3.35}, "height_of_its_Y_above_the_undisturbed_layer's_highest_heavy_atom_Å": 1.2, "bader_charge_of_the_bound_molecule_e": -0.01, "binding_energy_eV": {"r²SCAN+rVV10": -0.99, "rev-vdW-DF2": -0.84, "optB88-vdW": -1.23, "HSE06-D3(BJ)": -1.02, "ωB97M-V": -1.16, "spread": "0.39 eV (39%)"}, "vibrations": "estimated", "desorption": {"log10_prefactor_per_second_at_250_C": 18.2, "log10_rate_constant_per_second": {"r²SCAN+rVV10": [7.8, 9.8, 11.1], "rev-vdW-DF2": [9.5, 11.2, 12.3], "optB88-vdW": [4.9, 7.5, 9.2], "HSE06-D3(BJ)": [7.4, 9.5, 10.9], "ωB97M-V": [5.7, 8.1, 9.7], "spread": [4.6, 3.7, 3.1]}}}, "other_reactions": [{"equation": "O–H* + Y(MeCp)₃ → O–Y(MeCp)₂* + MeCpH", "doubts": ["Some of these results are doubtful; see the notes after them."], "r²SCAN+rVV10": {"reaction_energy_with_the_by_product_in_the_gas_eV": -0.02}, "notes_on_the_results": {"doubts": ["Its saddle wasn't followed down to the reactants and the products.", "The search drew one of the face's own O atoms 2.4 Å up, and the energies include that. No barrier to that was calculated.", "The search drew one of the face's own O atoms 2.4 Å up in the products, and the energies include that. No barrier to that was calculated.", "Other bonds changed too, or an inhibitor was pushed up, and the energies include that."]}}]}}, "comparison": {"about": "These are calculated steps on ideal slabs, and no forecast of whether or where a film grows, even where the methods agree. A rule that we built on such steps called 22 of 50 published cases of selective deposition rightly (44%), where always saying “no selectivity” gets 25. What follows comes from the same states as the rates above. The precursor's uptake is how often an empty site gains it for at least a second. Where the bound molecule stays that long, every collision is assumed to count, less any that a calculated saddle before that state turns back. Otherwise it's the collisions times the chance of its likeliest reaction that leaves its central atom there. It has a range where a product can fall back or carry that atom off, or where the whole molecule, if it ignored its neighbours, would fill most sites but leaves within a second, as the further step that uses that state up takes a second or no time. Where r²SCAN+rVV10 has a by-product leave within that second, its calculated exit is the further step, and gives no range. By our own criterion the inhibitor stays where a lone molecule takes the layer's form within 100 s at 100 Pa, and then can't return to the gas within a second. A form that loses an H to a metal, or an acidic one to a bare metallic nitride's N or a metal's adsorbed O (whose hop to the metal is assumed), stays instead unless it's over 0.2 eV uphill in free energy, with that H adsorbed or gone as H₂ at 0.1 Pa, and always where we lack the H's energy. The layer is then taken to be complete, unless heat removes one of its molecules, or takes one over the top of a scission on a metal (other than a β hydrogen's), within a second, which may only thin it, and the precursor then has no rate. Nor has it where a form that wouldn't last crosses such a top, or loses one of two fragments other than H, sooner than it returns to the gas. Otherwise, where no form stays the surface is taken to be clean, though a few molecules may still break there, and where only another form does, whose layer wasn't calculated, the precursor has no rate. A layer is full by our own cut-off on what a further molecule gains, and a missing molecule's site is as it was before the inhibitor came. Further bonds, cross-links and reactions of a molecule's leftover ligands are left out, and only a few sorts of loss were searched. A form that has given off a by-product is assumed not to return, though on a hydroxylated oxide it might, by taking a neighbouring OH's proton.", "the_inhibitor's_fate": {"W(110)": {"note": "These leave out its decomposition, which has no calculated rate.", "r²SCAN+rVV10": ["stays unless it decomposes", "stays unless it decomposes", "stays unless it decomposes"], "rev-vdW-DF2": ["stays unless it decomposes", "stays unless it decomposes", "stays unless it decomposes"], "optB88-vdW": ["stays unless it decomposes", "stays unless it decomposes", "stays unless it decomposes"]}, "HfO₂": {"r²SCAN+rVV10": ["thins or decomposes", "thins or decomposes", "thins or decomposes"], "rev-vdW-DF2": ["thins or decomposes", "thins or decomposes", "thins or decomposes"], "optB88-vdW": ["thins or decomposes", "thins or decomposes", "thins or decomposes"], "HSE06-D3(BJ)": ["thins or decomposes", "thins or decomposes", "thins or decomposes"], "ωB97M-V": ["reacts too slowly to stay", "thins or decomposes", "thins or decomposes"]}}, "log10_of_the_precursor's_uptake_on_W(110)_over_that_on_HfO₂": {"without the inhibitor": {"r²SCAN+rVV10": [0.0, 0.0, 0.0], "rev-vdW-DF2": [0.0, 0.0, 0.4], "optB88-vdW": [0.0, 0.0, 0.0], "spread": [0.0, 0.0, 0.4]}}, "at_250_C": {"the inhibitor": "By r²SCAN+rVV10, on W(110) the inhibitor stays unless it decomposes, and on HfO₂ it thins or decomposes. On W(110) no rate is given for the layer's loss by heat. On HfO₂ heat removes a better-held molecule of the layer in very roughly 10^-5 s (C₆H₆N* + H* → aniline, +1.1 eV). What that leaves can differ from the calculated gap. On HfO₂ H₂O removes a better-held molecule of the layer in very roughly 10^-4 s (C₆H₆N* + H₂O → aniline + OH*, -0.2 eV). What that leaves can differ from the calculated gap.", "without the inhibitor": "By r²SCAN+rVV10, on W(110) the precursor binds by 3.9 eV and stays, and is assumed to be taken up at every collision, which is an upper limit, as any barrier on its way in is left out. On W(110) its bound state already has a bond far longer than in the gas, and so is partly reacted. On HfO₂ the precursor is taken up by reacting (O–H* + Y(MeCp)₃ → O–Y(MeCp)₂* + MeCpH), at about 10^4 s⁻¹. Its calculated uptake is within tenfold on the two by all 3 methods. It's over 1 s⁻¹ on both by all 3 methods."}}, "run_times": {"about": "Measured hours of all the calculations that this pair draws on, most of which other records share. A card is a GPU.", "programs": ["dft", "dft", "PET-MAD-S 1.6.0", "simple-dftd3 1.7"], "r²SCAN+rVV10": {"core_hours": 1728.11}, "rev-vdW-DF2": {"core_hours": 129.9}, "optB88-vdW": {"core_hours": 152.42}, "HSE06-D3(BJ)": {"core_hours": 81.34, "card_hours": 0.15}, "ωB97M-V": {"core_hours": 235.57, "card_hours": 0.31}, "searches, and other runs": {"core_hours": 752.14, "card_hours": 0.33}}}